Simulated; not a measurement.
{"property": "adsorption energy", "adsorbate": "AcOH", "adsorbate_name": "acetic acid", "adsorbate_formula": "C2H4O2", "surface": "bare cubic TaN(100), distorted", "series": ["Adsorption of the carboxylic acids, RCOOH, on bare cubic TaN(100), distorted, changing the group R", "Adsorption of AcOH on the bare (100) faces of cubic nitrides and carbides, changing the compound"], "definition": "The energy of the slab with one adsorbate, less those of the relaxed clean slab and the free adsorbate, so that a negative one means binding. It has no zero-point, thermal or spin–orbit term.", "method": "Plane-wave PAW DFT, with a dipole correction and Gaussian smearing of 0.2 eV, extrapolated to none. r²SCAN+rVV10 relaxed the slabs at a cutoff of 570 eV with a Γ-centred 3×3 mesh. rev-vdW-DF2 and vdW-DF2 each relaxed the lowest structure and its references again, with no search of its own (so a looser form may be lower in it) and with the slab scaled to its own lattice, at 510 eV (570 for vdW-DF2). The free adsorbate is in a box, at Γ with 0.01 eV of smearing. The DFT code's cutoffs are the middle of a smooth edge, and its single points have its search for lower electronic states. The slab's runs have no spin.", "slab": "The slab was cut from the bulk crystal, with 3 atomic layers. The lowest is held at the bulk's places. The best arrangements from annealing with the learned potential PET-MAD-S were at most 0.01 eV lower in DFT. Its cell has 48 Ta and 48 N, and one adsorbate on one side, which is 0.65 per nm².", "search": "The learned potential PET-MAD with D3 and another learned potential proposed poses from 240 starts and 48 further moves. DFT took a few steps in 13 trials, and went on to relax 5. The search was for the whole molecule, and didn't look for its reactions, whose products may lie much lower. Starts were put in contact, so a barrier may lie between the gas and a structure here.", "known_errors": "Against 5 measured energies of small molecules on RuO₂, IrO₂ and TiN, r²SCAN+rVV10 failed our check. It missed them by 0.47 eV on average (41% of their mean), mostly binding too strongly. The other methods' errors in the energies were 31% in rev-vdW-DF2, 17% in vdW-DF2 and 36% in RPBE. Against the RPA on its own structures, on Cu, Ru, Mo and TiN, r²SCAN+rVV10 bound molecules more strongly by 0.42 eV on average (44%, in 38 cases), and atoms and radicals by 0.45 eV (12%, in 17). rev-vdW-DF2 did so by 21% and 13%. In 70 random cases, two searches that were at least as thorough as this one differed by over 0.05 eV in five (by up to 1.2 eV, or about 50%), and in a sixth only one of them found a minimum with the molecule whole. So a lower structure is missed in a few per cent or more. In 25 cases, 1.3 to 2 times the area moved the energy by 0.02 eV on average (1%), and 0.19 at most. On ten metallic faces two more held layers moved CO's and O's energies by 0.06 eV on average (2%), and by 0.13 at most. ", "notes": ["Real cubic TaN has vacancies. This perfect, thin slab distorts, which lifts one top N in four and lowers the energy by about 0.17 eV for each top Ta. That pattern is this cell's, not a measured one, and an adsorbate can change it.", "The energies here count from a higher, metastable form."], "adsorption_energy_eV": {"r²SCAN+rVV10": -2.01, "rev-vdW-DF2": -1.68, "vdW-DF2": null}, "why_null": {"vdW-DF2": "It didn't keep this form in that functional. It is split into C2H3O (bonded to the surface's N and Ta) and OH (bonded to the surface's Ta). Within the adsorbate 1 C–O bond opened."}, "agreement": "The 2 functionals agree on the sign. They span 0.33 eV, or 16% of r²SCAN+rVV10's value.", "lower_product_from_another_start": {"about": "So in r²SCAN+rVV10 the whole adsorbate is at best metastable. The barrier to this wasn't calculated and may be high, and other products may lie lower.", "binding": "It is split into C2H3O (bonded to the surface's Ta) and OH (bonded to the surface's Ta). Within the adsorbate 1 C–O bond opened.", "energy_from_the_same_zero_eV": {"r²SCAN+rVV10": -3.15, "rev-vdW-DF2": -2.84, "vdW-DF2": -2.93}}, "log10_of_the_desorption_rate_per_s": {"about": "Only an estimate, which takes the binding energy for the barrier. Its prefactor of 1e16 per second is assumed, and could be off by two or three powers of ten. Each 0.1 eV of error in the energy is about another, and r²SCAN+rVV10 mostly binds too strongly, so the true rate is probably higher, and may lie outside the range. A reaction may come first.", "150 °C": {"r²SCAN+rVV10": -8, "range_over_the_functionals": [-8, -4]}, "300 °C": {"r²SCAN+rVV10": -2, "range_over_the_functionals": [-2, 1]}}, "in_r²SCAN+rVV10": {"geometry": {"about": "A bond here is a distance within 0.4 Å of the sum of two covalent radii, or 0.3 Å with H.", "binding": "2 of its O are each bonded to 1 Ta of the surface; 1 of its C is bonded to 1 N of the surface.", "bonds_to_the_surface": {"adsorbate O (which had bonds to 1 C) to surface Ta (which had 5 N among its neighbours)": {"ang": [2.08], "bond_index_ICOBI": [0.59]}, "adsorbate O (which had bonds to 1 C and 1 H) to surface Ta (which had 5 N among its neighbours)": {"ang": [2.22], "bond_index_ICOBI": [0.37]}, "adsorbate C (which had bonds to 1 C and 2 O) to surface N (which had bonds to 5 Ta)": {"ang": [1.47], "bond_index_ICOBI": [0.93]}}, "height_of_its_lowest_O_over_the_outermost_N_ang": 1.47, "its_most_changed_bonds_free_and_adsorbed_ang": {"C–O": [[1.356, 1.557], [1.203, 1.342]], "C–H": [[1.085, 1.091], [1.09, 1.092], [1.091, 1.09]], "C–C": [[1.496, 1.501]]}, "largest_move_in_the_slab_but_for_H_ang": {"N": 0.31}, "shortest_distance_to_its_periodic_images_ang": 9.28}, "parts_of_the_energy_eV": {"straining_the_slab": 0.47, "straining_the_adsorbate": 2.73, "joining_the_two_in_those_shapes": -5.21}, "rVV10's_term_within_the_whole_eV": -0.36, "bader_charges_e": {"net_on_the_adsorbate's_atoms": -0.38, "at_its_closest_bonds_before_and_after": {"adsorbate O (which had bonds to 1 C)": [-1.23, -1.23], "adsorbate O (which had bonds to 1 C and 1 H)": [-1.15, -1.1], "surface Ta (which had 5 N among its neighbours)": [1.82, 1.98], "adsorbate C (which had bonds to 1 C and 2 O)": [1.64, 1.28]}}, "dipole_of_the_free_adsorbate_debye": 1.77, "work_function_clean_and_covered_eV": [3.35, 3.18], "d_band_centre_of_the_clean_site_from_the_fermi_level_eV": {"Ta": 0.56}, "structure": {"about": "In Å, from the slab's nearest atom, with z along the outward normal.", "cell_ang": [[12.409, 0.0, 0.0], [0.0, 12.409, 0.0], [0.0, 0.0, 26.0]], "adsorbate": ["C -0.21 0.08 2.54", "C 0.66 0.15 1.31", "O 1.48 1.20 1.22", "O 1.52 -1.15 1.29", "H 0.40 0.14 3.44", "H -0.79 -0.84 2.54", "H -0.90 0.94 2.52", "H 2.39 -0.88 1.63"], "nearest_atoms_of_the_slab": ["N 0.00 0.00 0.00", "Ta 1.51 1.47 -0.83", "Ta 1.51 -1.41 -0.92", "N 3.20 0.02 -0.92", "N 0.08 3.14 -0.73", "N 0.09 -3.09 -0.70", "N 3.17 3.12 -0.88", "Ta -1.36 1.46 -0.99", "N 3.18 -3.07 -0.89", "Ta -1.37 -1.44 -0.99", "Ta 4.86 -1.64 -0.99"]}}, "as_the_other_functionals_relaxed_it": {"rev-vdW-DF2": {"lattice_longer_by_percent": 0.4, "bond_from_its_O_to_Ta_ang": 2.09}}, "orbital_levels_from_the_vacuum_eV": {"about": "An empty level within 1.2 eV of the vacuum is left out.", "r²SCAN+rVV10": {"free_adsorbate": {"highest_filled": -6.82}}}, "runs_below": "They are those on the slab with its adsorbate, and any that ran out of memory. The references' had like inputs, and are left out with their warnings. The first steps were stopped after six on purpose, which the DFT code can call a failure.", "run_times": ["run in the DFT code that needed more memory, 19 runs: 126 to 606 s each on 8 vCPUs (AMD EPYC, Intel Xeon).", "relaxations with a learned potential, and not DFT (104 atoms): 47 s on one shared H100.", "search for poses with the learned potential PET-MAD-S 1.6.0 and D3 (104 atoms): 619 s on 16 vCPUs (Intel Xeon).", "r²SCAN+rVV10 first steps from several poses in the DFT code, 4 runs (104 atoms): 992 to 2,572 s each on 16 vCPUs (AMD EPYC).", "r²SCAN+rVV10 relaxation, 5 runs (104 atoms): 506 to 2,009 s each on 16 vCPUs (AMD EPYC).", "r²SCAN+rVV10 single point, 2 runs (104 atoms): 520 to 986 s each on 16 vCPUs (AMD EPYC).", "rev-vdW-DF2 relaxation, 2 runs (104 atoms): 846 to 1,020 s each on 16 vCPUs (AMD EPYC).", "rev-vdW-DF2 single point, 2 runs (104 atoms): 129 to 171 s each on 16 vCPUs (AMD EPYC).", "vdW-DF2 relaxation, 2 runs (104 atoms): 1,994 to 2,339 s each on 16 vCPUs (AMD EPYC).", "vdW-DF2 single point, 2 runs (104 atoms): 230 to 231 s each on 16 vCPUs (AMD EPYC)."]}